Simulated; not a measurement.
{"material": "BaTiO₃/BaSnO₃ on Sr₀.₅Pb₀.₅Zr₀.₅Hf₀.₅O₃(001)", "family": "junctions of perovskite oxides", "design": {"substrate": "Sr0.5Pb0.5Zr0.5Hf0.5O3", "face": "001", "first": "BaTiO3", "second": "BaSnO3"}, "junction": "BaTiO₃/BaSnO₃ on Sr₀.₅Pb₀.₅Zr₀.₅Hf₀.₅O₃(001)", "structure": "perovskite", "substrate": "Sr₀.₅Pb₀.₅Zr₀.₅Hf₀.₅O₃", "face": "(001)", "method": {"program": "dft", "version": "0.2.0 for most permittivities and relaxations of superlattices", "settings": "PAW at 520 eV. Each layer is relaxed in r²SCAN as a strained bulk crystal. Its band edges are those of a dielectric-dependent hybrid, which is PBE0 with its share of exact exchange set once to the inverse of the layer's electronic permittivity in r²SCAN. r²SCAN adds the shifts from a finer k-mesh and from spin–orbit coupling. The potentials at the atoms of an r²SCAN superlattice line up the two layers, whose middles are held while the interfaces relax, and the barriers are the mean of its two interfaces'."}, "check_against_measurements": {"summary": "The barrier for holes was compared with five measured junctions (Schafranek et al., 2011; Treske et al., 2015; Baniecki et al., 2017; Kim et al., 2019; Hoffmann et al., 2026), which are too few for a verdict. Two of the five are photoemission values that their authors think 0.3 and 0.4 eV too small, and two more junctions were left out since laboratories disagree. Its mean error was 0.58 eV in a value, more than the measured values' mean size of 0.34 eV, and 0.43 eV in a change between two junctions, which beats predicting no change (0.73 eV) only through one of the five. Two barriers calculated as 1.1 eV were measured as 0.16 and 0.30 eV, and one calculated as −0.54 eV as 0.15 eV. HSE06, which hadn't been chosen beforehand, did better on the same five, with 0.37 eV in a value and 0.16 eV in a change. The barrier for electrons did worse than predicting no change, with a mean error of 1.2 eV on six junctions, whose values were derived from valence offsets and gaps, or from tunnelling fits that their authors call underestimates (Kim et al., 2017 and 2019; Cho et al., 2021). Alloys and the gaps are unchecked.", "properties": {"barrier for holes": {"bar": "missed, with too few cases, an error in a change of 0.43 eV, against a bar of 0.35 and 0.73 for predicting no change, and an error in a value of 0.58 eV, against a bar of 0.17", "least_change_taken_as_resolved": "0.75 eV"}}, "failed": {"barrier for electrons": "an error in a change of 0.83 eV, against a bar of 0.13 and 0.27 for predicting no change"}}, "warnings": "An alloy is one small ordered cell, the interfaces are undoped, and the atoms don't vibrate. Whether a layer could be grown, or would relax its strain, separate or take another structure, is untested. Each bulk layer keeps a centre of inversion, so a ferroelectric is calculated unpolarised. The superlattice's free planes can polarise. In five junctions with a titanate, barring their moves in the plane changed the r²SCAN line-up by up to 0.05 eV. Relaxed in the DFT code's r²SCAN, eleven alloys' lattice constants lay from 0.1% below to 0.8% above the interpolated ones, so an alloy's strains can be out by that much. Two B cations in equal amounts are in rock-salt order, whose gap may be far from a random alloy's. The layers share an AO plane at one interface and a BO₂ plane at the other, and the barriers are the mean of the two. Those planes leave no charge even where the cations' valences differ, so any electron gas is left out.", "definitions": "The barrier for electrons is the second layer's conduction edge less the first's, and that for holes is the first's valence edge less the second's. Of the four methods, the last is the result, and the only one that the check against measurements speaks of. The substrate only sets the lattice in the plane. Strain is positive under tension, against a lattice that in an alloy is interpolated linearly between calculated ones.", "barriers_from_the_first_layer_into_the_second_eV": {"r²SCAN": {"electrons": -0.705, "holes": 0.372}, "HSE06": {"electrons": -0.93, "holes": 0.496}, "dielectric-dependent hybrid": {"electrons": -0.752, "holes": 0.871}, "that hybrid with spin–orbit coupling": {"electrons": -0.744, "holes": 0.869}}, "calculated_alignment": "staggered (type II)", "layers": [{"material": "BaTiO₃", "is_an_ordered_model_of_an_alloy": false, "strains_along_the_cell_vectors_in_the_plane_percent": [2.9, 2.9], "principal_strains_in_the_plane_percent": [2.9, 2.9], "strain_along_the_growth_percent": -1.91, "mean_bonds_A": {"Ti–O": 2.023}, "mean_B_O_B_angles_degrees": {"in the plane": 180.0, "across the plane": 180.0}, "electronic_permittivity_r2scan": 6.1, "share_of_exact_exchange": 0.164, "orbitals_of_the_edges_r2scan": {"valence": {"O 2p": 0.997}, "conduction": {"Ti 3d": 1.0}}, "gap_eV": {"r²SCAN": 1.983, "HSE06": 3.036, "dielectric-dependent hybrid": 3.011, "that hybrid with spin–orbit coupling": 3.008}, "structure_before_relaxing_A": {"symbols": ["O", "O", "O", "O", "O", "O", "O", "O", "O", "O", "O", "O", "Ti", "Ti", "Ti", "Ti", "Ba", "Ba", "Ba", "Ba"], "cell": [[5.813, 0.0, 0.0], [0.0, 5.813, 0.0], [0.0, 0.0, 7.852009]], "positions": [[1.307925, 1.598575, -0.196322], [4.214425, 1.307925, 0.196322], [1.598575, 4.505075, -0.196322], [4.505075, 4.214425, 0.196322], [0.290618, 0.0, 1.963002], [2.615882, 2.9065, 1.963002], [1.307925, 1.598575, 4.122327], [4.214425, 1.307925, 3.729683], [1.598575, 4.505075, 4.122327], [4.505075, 4.214425, 3.729683], [-0.290618, 0.0, 5.889007], [3.197118, 2.9065, 5.889007], [0.0, 0.0, 0.0], [2.9065, 2.9065, 0.0], [0.0, 0.0, 3.926005], [2.9065, 2.9065, 3.926005], [2.9065, 0.0, 1.963002], [0.0, 2.9065, 1.963002], [2.9065, 0.0, 5.889007], [0.0, 2.9065, 5.889007]]}, "structure_after_relaxing_A": {"symbols": ["O", "O", "O", "O", "O", "O", "O", "O", "O", "O", "O", "O", "Ti", "Ti", "Ti", "Ti", "Ba", "Ba", "Ba", "Ba"], "cell": [[5.813, 0.0, 0.0], [0.0, 5.813, 0.0], [0.0, 0.0, 7.835203]], "positions": [[1.45326, 1.453252, 7.835058], [4.35976, 1.453248, 0.000144], [1.45324, 4.359752, 7.835058], [4.35974, 4.359748, 0.000144], [0.00021, -1.9e-05, 1.958801], [2.90629, 2.906481, 1.958801], [1.45326, 1.453252, 3.917746], [4.35976, 1.453248, 3.917457], [1.45324, 4.359752, 3.917746], [4.35974, 4.359748, 3.917457], [5.81279, 1.9e-05, 5.876402], [2.90671, 2.906519, 5.876402], [0.0, 0.0, 0.0], [2.9065, 2.9065, 0.0], [0.0, 0.0, 3.917601], [2.9065, 2.9065, 3.917601], [2.906483, -7e-06, 1.958801], [1.7e-05, 2.906493, 1.958801], [2.906517, 7e-06, 5.876402], [-1.7e-05, 2.906507, 5.876402]]}}, {"material": "BaSnO₃", "is_an_ordered_model_of_an_alloy": false, "strains_along_the_cell_vectors_in_the_plane_percent": [-0.5, -0.5], "principal_strains_in_the_plane_percent": [-0.5, -0.5], "strain_along_the_growth_percent": 0.32, "mean_bonds_A": {"Sn–O": 2.061}, "mean_B_O_B_angles_degrees": {"in the plane": 180.0, "across the plane": 180.0}, "electronic_permittivity_r2scan": 4.32, "share_of_exact_exchange": 0.231, "orbitals_of_the_edges_r2scan": {"valence": {"O 2p": 1.0}, "conduction": {"O 2s": 0.266, "Sn 5s": 0.684, "Ba 5s": 0.007, "Ba 6s": 0.044}}, "gap_eV": {"r²SCAN": 1.649, "HSE06": 2.603, "dielectric-dependent hybrid": 3.13, "that hybrid with spin–orbit coupling": 3.133}, "structure_before_relaxing_A": {"symbols": ["O", "O", "O", "O", "O", "O", "O", "O", "O", "O", "O", "O", "Sn", "Sn", "Sn", "Sn", "Ba", "Ba", "Ba", "Ba"], "cell": [[5.813, 0.0, 0.0], [0.0, 5.813, 0.0], [0.0, 0.0, 8.286706]], "positions": [[1.307925, 1.598575, -0.207164], [4.214425, 1.307925, 0.207164], [1.598575, 4.505075, -0.207164], [4.505075, 4.214425, 0.207164], [0.290656, 0.0, 2.071676], [2.615844, 2.9065, 2.071676], [1.307925, 1.598575, 4.350517], [4.214425, 1.307925, 3.936189], [1.598575, 4.505075, 4.350517], [4.505075, 4.214425, 3.936189], [-0.290656, 0.0, 6.215029], [3.197156, 2.9065, 6.215029], [0.0, 0.0, 0.0], [2.9065, 2.9065, 0.0], [0.0, 0.0, 4.143353], [2.9065, 2.9065, 4.143353], [2.9065, 0.0, 2.071676], [0.0, 2.9065, 2.071676], [2.9065, 0.0, 6.215029], [0.0, 2.9065, 6.215029]]}, "structure_after_relaxing_A": {"symbols": ["O", "O", "O", "O", "O", "O", "O", "O", "O", "O", "O", "O", "Sn", "Sn", "Sn", "Sn", "Ba", "Ba", "Ba", "Ba"], "cell": [[5.813, 0.0, 0.0], [0.0, 5.813, 0.0], [0.0, 0.0, 8.288651]], "positions": [[1.4531, 1.453398, 8.288652], [4.3596, 1.453102, -1e-06], [1.4534, 4.359898, 8.288652], [4.3599, 4.359602, -1e-06], [0.000133, 9.1e-05, 2.072163], [2.906367, 2.906591, 2.072163], [1.4531, 1.453398, 4.144325], [4.3596, 1.453102, 4.144326], [1.4534, 4.359898, 4.144325], [4.3599, 4.359602, 4.144326], [5.812867, -9.1e-05, 6.216488], [2.906633, 2.906409, 6.216488], [-0.0, -0.0, 0.0], [2.9065, 2.9065, 0.0], [-0.0, -0.0, 4.144326], [2.9065, 2.9065, 4.144326], [2.906625, 7.7e-05, 2.072163], [-0.000125, 2.906577, 2.072163], [2.906375, -7.7e-05, 6.216488], [0.000125, 2.906423, 6.216488]]}}], "superlattice": {"thicknesses_A": {"BaSnO₃": 22.8, "BaTiO₃": 25.5}, "atoms_held": [1, 3, 6, 8, 11, 14, 17, 20, 23, 26, 29, 31, 34, 36, 39, 42, 45, 48, 51, 53, 56, 59, 63, 66, 70, 73, 76, 79, 82, 85, 89, 92, 95, 98, 102, 105, 108, 111, 115, 118], "structure_before_relaxing_A": {"symbols": ["O", "O", "O", "O", "O", "O", "O", "O", "O", "O", "O", "O", "O", "O", "O", "O", "O", "O", "O", "O", "O", "O", "O", "O", "O", "O", "O", "O", "O", "O", "O", "O", "O", "Sn", "Sn", "Sn", "Sn", "Sn", "Sn", "Sn", "Sn", "Sn", "Sn", "Sn", "Ba", "Ba", "Ba", "Ba", "Ba", "Ba", "Ba", "Ba", "Ba", "Ba", "Ba", "O", "O", "O", "O", "O", "O", "O", "O", "O", "O", "O", "O", "O", "O", "O", "O", "O", "O", "O", "O", "O", "O", "O", "O", "O", "O", "O", "O", "O", "O", "O", "O", "O", "O", "O", "O", "O", "O", "O", "Ti", "Ti", "Ti", "Ti", "Ti", "Ti", "Ti", "Ti", "Ti", "Ti", "Ti", "Ti", "Ti", "Ba", "Ba", "Ba", "Ba", "Ba", "Ba", "Ba", "Ba", "Ba", "Ba", "Ba", "Ba", "Ba"], "cell": [[5.813, 0.0, 0.0], [0.0, 5.813, 0.0], [0.0, 0.0, 48.2582]], "positions": [[1.4531, 1.453398, 1e-06], [1.4531, 1.453398, 8.288652], [1.4531, 1.453398, 16.577303], [4.3596, 1.453102, 8.28865], [4.3596, 1.453102, 16.577301], [1.4534, 4.359898, 1e-06], [1.4534, 4.359898, 8.288652], [1.4534, 4.359898, 16.577303], [4.3599, 4.359602, 8.28865], [4.3599, 4.359602, 16.577301], [0.000133, 9.1e-05, 2.072163], [0.000133, 9.1e-05, 10.360814], [0.000133, 9.1e-05, 18.649465], [2.906367, 2.906591, 2.072163], [2.906367, 2.906591, 10.360814], [2.906367, 2.906591, 18.649465], [1.4531, 1.453398, 4.144325], [1.4531, 1.453398, 12.432976], [1.4531, 1.453398, 20.721627], [4.3596, 1.453102, 4.144326], [4.3596, 1.453102, 12.432977], [4.3596, 1.453102, 20.721628], [1.4534, 4.359898, 4.144325], [1.4534, 4.359898, 12.432976], [1.4534, 4.359898, 20.721627], [4.3599, 4.359602, 4.144326], [4.3599, 4.359602, 12.432977], [4.3599, 4.359602, 20.721628], [5.812867, 5.812909, 6.216488], [5.812867, 5.812909, 14.505139], [2.906633, 2.906409, 6.216488], [2.906633, 2.906409, 14.505139], [2.906633, 2.906409, 22.79379], [-0.0, -0.0, -0.0], [-0.0, -0.0, 8.288651], [-0.0, -0.0, 16.577302], [2.9065, 2.9065, 8.288651], [2.9065, 2.9065, 16.577302], [-0.0, -0.0, 4.144326], [-0.0, -0.0, 12.432977], [-0.0, -0.0, 20.721628], [2.9065, 2.9065, 4.144326], [2.9065, 2.9065, 12.432977], [2.9065, 2.9065, 20.721628], [2.906625, 7.7e-05, 2.072163], [2.906625, 7.7e-05, 10.360814], [2.906625, 7.7e-05, 18.649465], [5.812875, 2.906577, 2.072163], [5.812875, 2.906577, 10.360814], [5.812875, 2.906577, 18.649465], [2.906375, 5.812923, 6.216488], [2.906375, 5.812923, 14.505139], [0.000125, 2.906423, 6.216488], [0.000125, 2.906423, 14.505139], [0.000125, 2.906423, 22.79379], [1.45326, 1.453252, 24.752446], [1.45326, 1.453252, 32.587649], [1.45326, 1.453252, 40.422852], [4.35976, 1.453248, 24.752735], [4.35976, 1.453248, 32.587938], [4.35976, 1.453248, 40.423141], [4.35976, 1.453248, 0.000144], [1.45324, 4.359752, 24.752446], [1.45324, 4.359752, 32.587649], [1.45324, 4.359752, 40.422852], [4.35974, 4.359748, 24.752735], [4.35974, 4.359748, 32.587938], [4.35974, 4.359748, 40.423141], [4.35974, 4.359748, 0.000144], [0.00021, 5.812981, 26.711392], [0.00021, 5.812981, 34.546595], [0.00021, 5.812981, 42.381798], [2.90629, 2.906481, 26.711392], [2.90629, 2.906481, 34.546595], [2.90629, 2.906481, 42.381798], [1.45326, 1.453252, 28.670337], [1.45326, 1.453252, 36.50554], [1.45326, 1.453252, 44.340743], [4.35976, 1.453248, 28.670048], [4.35976, 1.453248, 36.505251], [4.35976, 1.453248, 44.340454], [1.45324, 4.359752, 28.670337], [1.45324, 4.359752, 36.50554], [1.45324, 4.359752, 44.340743], [4.35974, 4.359748, 28.670048], [4.35974, 4.359748, 36.505251], [4.35974, 4.359748, 44.340454], [5.81279, 1.9e-05, 22.79379], [5.81279, 1.9e-05, 30.628993], [5.81279, 1.9e-05, 38.464196], [5.81279, 1.9e-05, 46.299399], [2.90671, 2.906519, 30.628993], [2.90671, 2.906519, 38.464196], [2.90671, 2.906519, 46.299399], [-0.0, -0.0, 24.752591], [-0.0, -0.0, 32.587794], [-0.0, -0.0, 40.422997], [2.9065, 2.9065, 24.752591], [2.9065, 2.9065, 32.587794], [2.9065, 2.9065, 40.422997], [2.9065, 2.9065, 0.0], [-0.0, -0.0, 28.670192], [-0.0, -0.0, 36.505395], [-0.0, -0.0, 44.340598], [2.9065, 2.9065, 28.670192], [2.9065, 2.9065, 36.505395], [2.9065, 2.9065, 44.340598], [2.906483, 5.812993, 26.711392], [2.906483, 5.812993, 34.546595], [2.906483, 5.812993, 42.381798], [1.7e-05, 2.906493, 26.711392], [1.7e-05, 2.906493, 34.546595], [1.7e-05, 2.906493, 42.381798], [2.906517, 7e-06, 22.79379], [2.906517, 7e-06, 30.628993], [2.906517, 7e-06, 38.464196], [2.906517, 7e-06, 46.299399], [5.812983, 2.906507, 30.628993], [5.812983, 2.906507, 38.464196], [5.812983, 2.906507, 46.299399]]}, "structure_after_relaxing_A": {"symbols": ["O", "O", "O", "O", "O", "O", "O", "O", "O", "O", "O", "O", "O", "O", "O", "O", "O", "O", "O", "O", "O", "O", "O", "O", "O", "O", "O", "O", "O", "O", "O", "O", "O", "Sn", "Sn", "Sn", "Sn", "Sn", "Sn", "Sn", "Sn", "Sn", "Sn", "Sn", "Ba", "Ba", "Ba", "Ba", "Ba", "Ba", "Ba", "Ba", "Ba", "Ba", "Ba", "O", "O", "O", "O", "O", "O", "O", "O", "O", "O", "O", "O", "O", "O", "O", "O", "O", "O", "O", "O", "O", "O", "O", "O", "O", "O", "O", "O", "O", "O", "O", "O", "O", "O", "O", "O", "O", "O", "O", "Ti", "Ti", "Ti", "Ti", "Ti", "Ti", "Ti", "Ti", "Ti", "Ti", "Ti", "Ti", "Ti", "Ba", "Ba", "Ba", "Ba", "Ba", "Ba", "Ba", "Ba", "Ba", "Ba", "Ba", "Ba", "Ba"], "cell": [[5.813, 0.0, 0.0], [0.0, 5.813, 0.0], [0.0, 0.0, 48.2582]], "positions": [[1.491313, 1.491611, 0.062798], [1.4531, 1.453398, 8.288652], [1.4531, 1.453398, 16.577035], [4.3596, 1.453102, 8.28865], [4.3596, 1.453102, 16.577033], [1.491613, 4.321685, 0.062798], [1.4534, 4.359898, 8.288652], [1.4534, 4.359898, 16.577035], [4.3599, 4.359602, 8.28865], [4.3599, 4.359602, 16.577033], [0.000133, 9.1e-05, 2.093641], [0.000133, 9.1e-05, 10.360814], [0.000133, 9.1e-05, 18.649847], [2.906367, 2.906591, 2.043333], [2.906367, 2.906591, 10.360814], [2.906367, 2.906591, 18.649851], [1.453756, 1.454054, 4.143433], [1.4531, 1.453398, 12.432976], [1.453098, 1.453396, 20.722764], [4.358944, 1.453758, 4.143434], [4.3596, 1.453102, 12.432977], [4.359602, 1.4531, 20.722765], [1.454056, 4.359242, 4.143433], [1.4534, 4.359898, 12.432976], [1.453398, 4.3599, 20.722764], [4.359244, 4.358946, 4.143434], [4.3599, 4.359602, 12.432977], [4.359902, 4.359604, 20.722765], [5.812867, 5.812909, 6.218953], [5.812867, 5.812909, 14.505139], [2.906633, 2.906409, 6.215042], [2.906633, 2.906409, 14.505139], [2.906633, 2.906409, 22.808045], [-0.0, 0.0, 0.052943], [0.0, 0.0, 8.288651], [-0.0, -0.0, 16.577998], [2.9065, 2.9065, 8.288651], [2.9065, 2.9065, 16.578005], [-0.0, -0.0, 4.156368], [0.0, 0.0, 12.432977], [-0.0, 0.0, 20.721509], [2.9065, 2.9065, 4.138634], [2.9065, 2.9065, 12.432977], [2.9065, 2.9065, 20.721527], [2.906625, 7.7e-05, 2.070915], [2.906625, 7.7e-05, 10.360814], [2.906625, 7.7e-05, 18.652015], [5.812875, 2.906577, 2.070915], [5.812875, 2.906577, 10.360814], [5.812875, 2.906577, 18.652015], [2.906375, 5.812923, 6.217864], [2.906375, 5.812923, 14.505139], [0.000125, 2.906423, 6.217864], [0.000125, 2.906423, 14.505139], [0.000125, 2.906423, 22.799984], [1.453248, 1.45324, 24.751336], [1.45326, 1.453252, 32.587649], [1.447982, 1.447974, 40.423548], [4.359772, 1.453236, 24.751625], [4.35976, 1.453248, 32.587938], [4.365038, 1.44797, 40.423837], [4.321547, 1.491461, 0.062941], [1.453228, 4.359764, 24.751336], [1.45324, 4.359752, 32.587649], [1.447962, 4.36503, 40.423548], [4.359752, 4.35976, 24.751625], [4.35974, 4.359748, 32.587938], [4.365018, 4.365026, 40.423837], [4.321527, 4.321535, 0.062941], [0.00021, 5.812981, 26.70935], [0.00021, 5.812981, 34.546595], [0.00021, 5.812981, 42.397808], [2.90629, 2.906481, 26.709253], [2.90629, 2.906481, 34.546595], [2.90629, 2.906481, 42.365786], [1.453238, 1.45323, 28.669069], [1.45326, 1.453252, 36.50554], [1.45691, 1.456902, 44.3424], [4.359782, 1.453226, 28.66878], [4.35976, 1.453248, 36.505251], [4.35611, 1.456898, 44.342111], [1.453218, 4.359774, 28.669069], [1.45324, 4.359752, 36.50554], [1.45689, 4.356102, 44.3424], [4.359762, 4.35977, 28.66878], [4.35974, 4.359748, 36.505251], [4.35609, 4.356098, 44.342111], [5.81279, 1.9e-05, 22.808045], [5.81279, 1.9e-05, 30.627817], [5.81279, 1.9e-05, 38.464196], [5.81279, 1.9e-05, 46.270681], [2.90671, 2.906519, 30.627481], [2.90671, 2.906519, 38.464196], [2.90671, 2.906519, 46.306965], [0.0, -0.0, 24.748771], [0.0, 0.0, 32.587794], [0.0, 0.0, 40.408429], [2.9065, 2.9065, 24.748834], [2.9065, 2.9065, 32.587794], [2.9065, 2.9065, 40.440911], [2.9065, 2.9065, 0.079212], [-0.0, 0.0, 28.668999], [0.0, 0.0, 36.505395], [-0.0, -0.0, 44.318511], [2.9065, 2.9065, 28.669118], [2.9065, 2.9065, 36.505395], [2.9065, 2.9065, 44.375362], [2.906483, 5.812993, 26.713218], [2.906483, 5.812993, 34.546595], [2.906483, 5.812993, 42.379465], [1.7e-05, 2.906493, 26.713218], [1.7e-05, 2.906493, 34.546595], [1.7e-05, 2.906493, 42.379465], [2.906517, 7e-06, 22.799984], [2.906517, 7e-06, 30.629142], [2.906517, 7e-06, 38.464196], [2.906517, 7e-06, 46.291995], [5.812983, 2.906507, 30.629142], [5.812983, 2.906507, 38.464196], [5.812983, 2.906507, 46.291995]]}}, "run_times": ["r²SCAN relaxation of a strained layer in the DFT code, 4 runs (20 atoms): 43 to 81 s each on 16 vCPUs (Intel Xeon).", "r²SCAN bands and permittivity of a strained layer in the DFT code, 2 runs (20 atoms): 127 to 178 s each on 16 vCPUs (Intel Xeon).", "r²SCAN, HSE06, dielectric-dependent hybrid and spin–orbit levels of a strained layer in the DFT code, 2 runs (20 atoms): 187 to 221 s each on 16 vCPUs (Intel Xeon).", "r²SCAN relaxation of the superlattice (120 atoms): 471 s on 16 vCPUs (Intel Xeon)."]}